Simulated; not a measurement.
{"formula": "Li2HgSiTe4", "space_group": "I-42m", "property": "refractive index and optical absorption", "method": {"name": "r²SCAN+rVV10 by independent particles, moved to HSE06's gap, without excitons, local fields, phonons or spin–orbit coupling", "program": "dft", "known_error": "In our tests on 54 crystals with direct gaps over 1.2 eV, it missed the refractive index measured below the gap by 3% on average, while Abbe numbers were about a quarter too high, and absorption near the edge was often only half the measured."}, "notes": ["If p, d or f levels of Hg and Te form a band edge, spin–orbit coupling mixes them, which can shrink the spread between polarisations.", "The onsets share the error of HSE06's gap. In our tests on 150 semiconductors to which it gave 1 to 4 eV, HSE06 missed the measured gap by 0.3 eV on average, and was up to about 1 eV too narrow in ionic ones.", "The remaining notes are on the crystal's structure and ground state.", "Without spin–orbit coupling, a narrow gap in r²SCAN+rVV10 of a compound of Sb, Te, Hg or Tl can be too wide as well as too narrow.", "With spin–orbit coupling a gap in r²SCAN+rVV10 is usually too narrow, so it needn't be nearer the real one than the gap without."], "caution": "Some of these results are doubtful; see the notes after them.", "values": {"refractive_index_at_long_wavelengths": 2.75, "electronic_permittivity": 7.56, "refractive_index_at_589_nm": 3.29, "refractive_index_at_589_nm_by_polarisation": {"across c": 3.4, "along c": 3.06}, "birefringence_at_long_wavelengths": 0.141, "birefringence_at_589_nm": 0.339, "abbe_number": null, "onset_of_direct_absorption_at_1_per_μm_eV": 1.7, "onset_above_band_gap_eV": 0.09, "onset_of_direct_absorption_at_10_per_μm_eV": 2.35, "direct_absorption_at_589_nm_per_μm": 5.0, "efficiency_of_an_ideal_solar_cell_0.5_μm_thick_by_direct_absorption_percent": 27.1}, "structure": {"cell": {"a": 6.192, "c": 12.497}, "sites": [["Li", "4d", 0, 0.5, 0.25], ["Hg", "2a", 0, 0, 0], ["Si", "2b", 0, 0, 0.5], ["Te", "8i", 0.226, 0.226, 0.3753]], "relaxed_in": "r²SCAN+rVV10", "starting_structure": "a calculated one, made by putting other elements into a structure from the Materials Project or the Crystallography Open Database and relaxing it with the learned potential PET-OMat"}, "ground_state": {"method": "r²SCAN+rVV10", "program": "dft", "energy_above_hull_meV_per_atom": 12, "magnetic_order": "none"}, "notes_on_the_results": {"notes": ["Every transition is moved up by 0.44 eV, which makes the least direct gap 1.62 eV, as in HSE06. That is also its band gap.", "The transition across r²SCAN+rVV10's least direct gap, at Γ, is allowed: its Kane energy 2|p|²/m is 3.29 eV, as a mean over polarisations (4.9 across c and 0.00 along c). That is summed over the 2 transitions within about 0.03 eV of the lowest.", "Some polarisation reaches 1 per μm at 1.66 eV, and at 1.80 eV all of them do, a spread of 0.14 eV. By axis, it is first reached at 1.66 eV across c and 1.80 eV along c.", "Up to 9 eV, the mean ε₂, smoothed by 0.1 eV, has peaks of 8.0 at 3.2 eV, 8.3 at 4.5 eV and 9.0 at 6.4 eV.", "Light of 589 nm lies above the direct gap, so the index there is the real part of a complex one, which we haven't tested and which can change fast with the wavelength. The mean index rises by 0.3846 from 656 to 486 nm, for an Abbe number of 6.0, which doesn't count, since the crystal absorbs at or near those wavelengths.", "Sunlight (AM1.5G) offers 24.9 mA/cm² above the band gap of 1.62 eV, of which a film 500 nm thick on a mirror, with no reflection at its front, absorbs 22.4. With only the radiative loss of a perfect absorber with that gap, a film's efficiency would be 27.1%.", "Spin–orbit coupling, which is left out, narrows the least direct gap by 0.29 eV, and may move the onsets by as much. The absorption at 589 nm could then be much stronger."]}, "run_times": {"this_property": ["HSE06 single point with band energies (8 atoms, 75 k-points, bands at 6 k-points): 27 s on 16 vCPUs (Intel Xeon).", "r²SCAN+rVV10 single point with independent-particle optics (8 atoms, 75 k-points, 90 bands, k·p interpolation between the k-points): 22 s on 4 vCPUs (AMD EPYC).", "r²SCAN+rVV10 single point with independent-particle optics (8 atoms, 75 k-points, 1 k-point for the optics, 14 empty bands): 17 s on 4 vCPUs (AMD EPYC).", "Together these used 9.8 vCPU-minutes."]}}